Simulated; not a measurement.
{"reaction": "Cd(NMe2)2 → CdH(NMe2) + MeN=CH2", "what": "β-Hydride elimination from NMe2 in bis(dimethylamido)cadmium, in the gas", "ligands": {"NMe2": "dimethylamido"}, "about": "Each species is calculated as one uncharged molecule in vacuum, in its lowest form found, whatever its form in a real solid, liquid or vapour. Molecules are chosen to fill series, and some have never been made.", "series": ["β-Hydride elimination from NMe2 in M(NMe2)2, in the gas", "β-Hydride elimination from X in CdX2, in the gas"], "method": {"program": "The DFT code, in Gaussian basis sets, with all electrons and scalar relativity (X2C).", "structures": "Shapes, conformers and spins were searched with the learned potential OrbMol-v2. The lowest few of each spin were then relaxed in PBE0-D3(BJ), which also gave the harmonic vibrations. That used x2c-TZVPPall on C and H, and the energies' basis on other atoms.", "energies": "Single points on those structures, each with a search for lower electronic states, in x2c-TZVPPall (quadruple zeta from K on) with added diffuse functions, and with no counterpoise correction. Open shells are unrestricted, and so is a singlet where that lowers it. Each species has the spin that is lowest in ωB97M-V, which is the main method. ωB97M(2) is a double hybrid.", "CCSD(T)": "On restricted Hartree–Fock orbitals, in x2c-TZVPPall, plus MP2's change on going to x2c-QZVPPall with added diffuse functions. Hf to Hg instead have cc-pwCVTZ-PP and cc-pwCVQZ-PP, with core potentials. The valence is correlated, with any shells just under it, and the rest is frozen. It isn't extrapolated to a complete basis.", "thermal_terms": "An ideal gas at 1 bar, of rigid rotors with PBE0-D3(BJ)'s unscaled harmonic vibrations. The entropy of modes under about 100 cm⁻¹ is damped by Grimme's formula. Only one conformer counts, so entropies and free energies of floppy molecules are rough. All the methods share these terms, and the spin–orbit shift.", "charges_and_bond_orders": "Intrinsic charges and spin populations come from the DFT code's own form of intrinsic atomic orbitals, and bond orders are Wiberg–Mayer indices in similar orbitals.", "spin_orbit_coupling": "Its shift is that of self-consistent two-component PBE0, in a triple-zeta basis with spin–orbit core potentials on heavy atoms. A light degenerate radical has its first-order lowering instead, and a free F, Cl or Br atom has its hydride's shift plus that lowering (an atom's from the DFT code's built-in PBE atom)."}, "check_against_measurements": "This kind of step is unchecked, as the check had no such case. On 16 measured enthalpies of reductive elimination (of H2, CH4, SiH4 or a halogen, mostly from groups 13 and 14), ωB97M-V is off by a mean of 11 kJ/mol (3.7%), and passes the marks that were set beforehand.", "check_of_the_search": "Of 139 random reactions that were searched again, with 2.5 times the effort and other random starts, 0 of 263 species and 2 of 32 saddles came out over 4 kJ/mol lower. The largest fall in a barrier was 41 kJ/mol (13%). The reaction enthalpies moved by a mean of 0.1 kJ/mol (0.04%). That leaves out 1 whose repeat hadn't ended.", "products_less_reactants": {"enthalpy_at_298_K_kJ_per_mol": {"ωB97M-V": 56.4, "PBE0-D3(BJ)": 68.9, "r²SCAN-D4": 63.6, "ωB97M(2)": 61.9, "CCSD(T)": 60.6}, "agreement": "The 5 values agree on its sign. They span 13 kJ/mol, or 22% of ωB97M-V's.", "its_parts_kJ_per_mol": {"ωB97M-V electronic energy": 73.7, "spin–orbit shift": 0.0, "PBE0-D3(BJ) zero-point energy": -17.6, "heating to 298 K": 0.3}, "PBE0-D3(BJ)_entropy_at_298_K_J_per_mol_K": 163, "ωB97M-V_Gibbs_energy_at_1_bar_kJ_per_mol": {"298 K": 8, "500 K": -27, "700 K": -62}, "D3(BJ)_dispersion's_part_of_PBE0's_value_kJ_per_mol": 8.8}, "barrier": {"path": "One step, in the reactant's spin, in which a hydrogen moves from the ligand's β carbon to the centre, through a four-membered ring. No other mechanism was searched, and one may be faster.", "search": "It's the lowest found in 24 tries with the learned potential OrbMol-v2, refined in PBE0-D3(BJ). It was followed downhill to both sides in PBE0-D3(BJ) too.", "check_against_measurements": "This reaction counts as unchecked, as the check had too few cases like it. A check on 9 measured activation energies (of β-hydride elimination from alkyls of B, Al and Ga, and of the decay of SiH4, Si2H6 and GeH4) missed its marks, as only 5 gave a saddle in PBE0. With ωB97M-V added for such saddles, 9 of the same cases give one, and ωB97M-V is off by a mean of 10 kJ/mol (6.3%), and most on Si2H6, whose saddle lies under its products. Its changes between like molecules are 83% off, and too few are clear for a verdict.", "from_the_separate_reactants_to_the_saddle_without_tunnelling": {"enthalpy_at_298_K_kJ_per_mol": {"ωB97M-V": 171.9, "PBE0-D3(BJ)": 170.7, "r²SCAN-D4": 159.6, "ωB97M(2)": 175.8, "CCSD(T)": 174.8}, "agreement": "The 5 values agree on its sign. They span 16 kJ/mol, or 9% of ωB97M-V's.", "its_parts_kJ_per_mol": {"ωB97M-V electronic energy": 189.1, "spin–orbit shift": 0.1, "PBE0-D3(BJ) zero-point energy": -16.2, "heating to 298 K": -1.1}, "PBE0-D3(BJ)_entropy_at_298_K_J_per_mol_K": -3, "ωB97M-V_Gibbs_energy_at_1_bar_kJ_per_mol": {"298 K": 173, "500 K": 173, "700 K": 173}, "D3(BJ)_dispersion's_part_of_PBE0's_value_kJ_per_mol": -1.5}, "saddle_in_PBE0-D3(BJ)": {"imaginary_wavenumber_cm⁻¹": 817, "breaking": [{"bond": "C–H", "length_Å": 1.515, "order": 0.5}, {"bond": "Cd–N", "length_Å": 2.297, "order": 0.17}], "forming": [{"bond": "Cd–H", "length_Å": 1.874, "order": 0.18}], "moving_hydrogen's_intrinsic_charge_e": -0.29, "centre's_intrinsic_charge_e": 1.37, "atoms_Å": "Cd 0.000 0.000 0.000; C 2.086 2.172 -0.116; N 1.256 1.294 -0.900; C 0.820 1.928 -2.120; H 2.968 2.474 -0.700; H 1.581 3.102 0.196; H 2.448 1.673 0.785; H 0.217 1.247 -2.723; H 1.694 2.215 -2.724; H 0.232 2.846 -1.958; C -3.008 -0.448 -0.416; N -1.825 -1.248 -0.623; C -1.424 -1.897 0.482; H -3.834 -1.033 0.014; H -2.841 0.405 0.273; H -3.347 -0.031 -1.365; H -0.679 -2.679 0.342; H -2.135 -2.130 1.286; H -0.580 -1.067 1.428"}}, "rates": {"method": "Transition-state theory for this one path, with no tunnelling or recrossing. It's capped where the step or its reverse would outrun the collisions of hard spheres 5 Å across. It's the forward rate alone, in the high-pressure limit, so a small molecule at a reactor's pressure can be far slower, and a surface far faster. The rates aren't checked against measurements, and an error of 10 kJ/mol changes one 8-fold at 300 °C. The methods share their entropies, whose error can be tenfold too, and isn't in the spread.", "200 °C": {"log10_of_the_rate_per_s": {"ωB97M-V": -6.1, "PBE0-D3(BJ)": -6.0, "r²SCAN-D4": -4.8, "ωB97M(2)": -6.5, "CCSD(T)": -6.4}, "spread_across_methods_in_powers_of_ten": 1.8, "in_ωB97M-V": {"set_by": "the saddle", "ΔH_kJ_per_mol": 172, "log10_of_the_prefactor_of_exp(−ΔH/RT)_per_s": 12.8}}, "300 °C": {"log10_of_the_rate_per_s": {"ωB97M-V": -2.7, "PBE0-D3(BJ)": -2.6, "r²SCAN-D4": -1.6, "ωB97M(2)": -3.1, "CCSD(T)": -3.0}, "spread_across_methods_in_powers_of_ten": 1.5, "in_ωB97M-V": {"set_by": "the saddle", "ΔH_kJ_per_mol": 172, "log10_of_the_prefactor_of_exp(−ΔH/RT)_per_s": 12.9}}, "400 °C": {"log10_of_the_rate_per_s": {"ωB97M-V": -0.3, "PBE0-D3(BJ)": -0.2, "r²SCAN-D4": 0.7, "ωB97M(2)": -0.6, "CCSD(T)": -0.5}, "spread_across_methods_in_powers_of_ten": 1.3, "in_ωB97M-V": {"set_by": "the saddle", "ΔH_kJ_per_mol": 172, "log10_of_the_prefactor_of_exp(−ΔH/RT)_per_s": 13.0}}}, "species": [{"species": "Cd(NMe2)2", "name": "bis(dimethylamido)cadmium", "formula": "C4H12CdN2", "spin": "singlet", "starts_relaxed": {"by the learned potential": 32, "by DFT, until clearly higher": 1}, "in_PBE0-D3(BJ)": {"bonds_to_the_centre": [{"ligand": "NMe2", "count": 2, "distances_Å": {"Cd–N": 1.996}, "bond_order": 0.52, "relaxed_force_constant_N_per_m": 247, "ligand's_intrinsic_charge_e": -0.63}], "angles_degrees": {"N–Cd–N": [173]}, "centre's_charge_e": {"intrinsic": 1.27, "Bader": 0.99}, "dipole_moment_D": 0.48, "highest_filled_level_eV": -5.56, "orbital_gap_eV": 4.83, "zero_point_energy_kJ_per_mol": 424.5, "entropy_at_298_K_J_per_mol_K": 431, "strongest_harmonic_infrared_bands_[cm⁻¹,km/mol]": [[1000, 213], [1236, 111], [2934, 615], [2974, 290], [3089, 116]], "atoms_Å": "Cd 0.000 0.000 0.000; C 2.036 2.181 0.330; N 1.539 1.151 -0.542; C 1.773 1.468 -1.925; H 3.117 2.325 0.179; H 1.562 3.165 0.167; H 1.892 1.917 1.381; H 1.431 0.665 -2.582; H 2.850 1.601 -2.112; H 1.281 2.399 -2.254; C -2.793 -0.892 0.660; N -1.439 -1.317 0.421; C -1.139 -2.545 1.108; H -3.503 -1.665 0.328; H -3.012 -0.700 1.725; H -3.028 0.019 0.106; H -1.822 -3.345 0.782; H -1.239 -2.473 2.204; H -0.123 -2.884 0.892"}}, {"species": "CdH(NMe2)", "name": "(dimethylamido)hydridocadmium", "formula": "C2H7CdN", "spin": "singlet", "starts_relaxed": {"by the learned potential": 24, "by DFT, until clearly higher": 1}, "in_PBE0-D3(BJ)": {"bonds_to_the_centre": [{"ligand": "H", "count": 1, "distances_Å": {"Cd–H": 1.647}, "bond_order": 0.64, "relaxed_force_constant_N_per_m": 209, "ligand's_intrinsic_charge_e": -0.44}, {"ligand": "NMe2", "count": 1, "distances_Å": {"Cd–N": 1.999}, "bond_order": 0.44, "relaxed_force_constant_N_per_m": 253, "ligand's_intrinsic_charge_e": -0.69}], "angles_degrees": {"H–Cd–N": [178]}, "centre's_charge_e": {"intrinsic": 1.13, "Bader": 0.8}, "dipole_moment_D": 0.23, "highest_filled_level_eV": -5.48, "orbital_gap_eV": 4.83, "zero_point_energy_kJ_per_mol": 227.7, "entropy_at_298_K_J_per_mol_K": 334, "strongest_harmonic_infrared_bands_[cm⁻¹,km/mol]": [[1008, 96], [1241, 69], [1894, 138], [2938, 300], [2960, 154]], "atoms_Å": "Cd 0.000 0.000 0.000; H 0.725 -1.408 0.453; C -1.326 1.981 -1.884; N -0.937 1.684 -0.534; C -1.071 2.824 0.329; H -1.238 1.104 -2.530; H -0.716 2.781 -2.335; H -2.375 2.316 -1.936; H -2.111 3.188 0.356; H -0.447 3.675 0.008; H -0.789 2.585 1.357"}}, {"species": "MeN=CH2", "name": "N-methylmethanimine", "formula": "C2H5N", "smiles": "C=NC", "spin": "singlet"}], "run_times": ["search over shapes, conformers and spins, with the learned potential OrbMol-v2, 3 runs (8 to 19 atoms): 23 to 106 s each on 4 vCPUs (AMD EPYC).", "PBE0-D3(BJ) relaxations and vibrations, in the DFT code (19 atoms): 170 s on 8 vCPUs (AMD EPYC).", "single points in four functionals, with PBE0's charges and bond orders, in the DFT code, 2 runs (19 atoms): 120 to 139 s each on 8 vCPUs (AMD EPYC).", "PBE0-D3(BJ) relaxations and vibrations, in the DFT code, 2 runs (8 to 11 atoms): 34 to 132 s each on 4 vCPUs (AMD EPYC).", "single points in four functionals, with PBE0's charges and bond orders, in the DFT code, 2 runs (8 to 11 atoms): 23 to 92 s each on 4 vCPUs (AMD EPYC).", "PBE0 single points without and with spin–orbit coupling, in the DFT code, 2 runs (19 atoms): 19 s each on 8 vCPUs (AMD EPYC).", "CCSD(T) in a triple-zeta basis, and MP2 in a quadruple-zeta one, in the DFT code, 3 runs (11 to 19 atoms): 44 to 625 s each on 16 vCPUs (AMD EPYC).", "PBE0 single points without and with spin–orbit coupling, in the DFT code, 2 runs (8 to 11 atoms): 4 to 10 s each on 4 vCPUs (AMD EPYC).", "CCSD(T) in a triple-zeta basis, and MP2 in a quadruple-zeta one, in the DFT code (8 atoms): 6 s on 8 vCPUs (AMD EPYC).", "search for the saddle point, with the learned potential OrbMol-v2 (19 atoms): 366 s on 4 vCPUs (AMD EPYC).", "PBE0-D3(BJ) saddle search and vibrations, in the DFT code (19 atoms): 500 s on 8 vCPUs (AMD EPYC)."]}